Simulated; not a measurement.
{"formula": "CH2ClF", "space_group": "P2_1", "property": "electric field gradients and quadrupole couplings", "method": {"name": "r²SCAN+rVV10", "program": "dft", "known_error": "In our tests on 74 crystals, 83 quadrupole couplings of various elements lay typically 10% from the measured ones, and within 25% four times in five, though small ones can be far off."}, "notes": ["The gradients are for atoms at rest. Vzz is the tensor's principal value of largest size. A coupling is the size of eQVzz/h, for the isotope's tabulated quadrupole moment Q (Stone, IAEA, INDC(NDS)-0833, 2021). A site's number counts its element's sites in the structure's order.", "Our tests had no ²H. Where water or a CH₃, NH₃ or NH₄ group turns, a measured coupling is an average, and can be far smaller.", "The remaining notes are on the crystal's structure and ground state.", "In a crystal of molecules, the gap in r²SCAN+rVV10 was typically 35 to 45% narrower than by G₀W₀ in our tests."], "values": {"sites": {"C": {"Vzz_1e21_V_per_m2": -5.57, "asymmetry": 0.74}, "H1": {"Vzz_1e21_V_per_m2": 2.66, "asymmetry": 0.06, "isotope": "2H", "quadrupole_coupling_size_MHz": 0.184, "highest_NQR_line_MHz": 0.141}, "H2": {"Vzz_1e21_V_per_m2": 2.68, "asymmetry": 0.06, "isotope": "2H", "quadrupole_coupling_size_MHz": 0.185, "highest_NQR_line_MHz": 0.142}, "Cl": {"Vzz_1e21_V_per_m2": 33.9, "asymmetry": 0.09, "Vzz_axis": "towards a neighbouring C", "isotope": "35Cl", "quadrupole_coupling_size_MHz": 67.0, "highest_NQR_line_MHz": 33.6}, "F": {"Vzz_1e21_V_per_m2": 28.4, "asymmetry": 0.12}}}, "structure": {"cell": {"a": 4.968, "b": 4.024, "c": 6.625, "beta": 108.79}, "sites": [["C", "2a", 0.1478, 0, 0.3097], ["H", "2a", 0.0772, 0.4475, 0.7636], ["H", "2a", 0.1962, 0.2617, 0.3418], ["Cl", "2a", 0.3272, 0.8629, 0.1311], ["F", "2a", 0.2484, 0.825, 0.4969]], "relaxed_in": "r²SCAN+rVV10", "starting_structure": "a measured one from the Crystallography Open Database"}, "ground_state": {"method": "r²SCAN+rVV10", "program": "dft", "energy_above_hull_meV_per_atom": 229, "magnetic_order": "none"}, "notes_on_the_results": {"notes": ["Among the atoms of Cl, Vzz lies along 2 different directions.", "By Löwdin's projections, Cl's p orbital along the axis of Vzz holds 1.29 electrons, and the two across it 1.95 each on average. These counts move charge from anions to cations, so they compare only between sites with like neighbours, and to about 0.03 electron. In our tests such counts followed large changes of a gradient, but not always those of about 10%.", "The remaining notes are on the crystal's structure and ground state.", "Its volume ends 6% smaller than in the measured structure from which it began. The calculation leaves out thermal and zero-point expansion."]}, "run_times": {"this_property": ["r²SCAN+rVV10 single point with electric field gradients (10 atoms, 288 k-points): 14 s on 4 vCPUs (Intel Xeon).", "r²SCAN+rVV10 single point (10 atoms, 288 k-points): 25 s on 4 vCPUs (Intel Xeon).", "Together these used 2.6 vCPU-minutes."]}}